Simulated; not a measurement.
{"formula": "Ag2CdSiS4", "space_group": "Pmn2_1", "property": "point defect", "of": {"defect": "P on Si's site"}, "method": {"name": "r²SCAN supercell at one k-point, searched from several starting structures in PBEsol, corrected for its size, and set against HSE06's band edges", "program": "VASP 6.6.1, with our DFT code for the band edges and the permittivity, and pydefect 0.10.1 for the correction", "known_error": "Twenty donors' levels were 0.15 eV from measured ones on average, but the seven deeper than 0.1 eV were 0.4 off and the worst 1.4; formation energies were 0.5 eV off for Schottky and Frenkel pairs, nearly all in halides, and a like calculation of neutral oxygen vacancies was 0.8 eV off."}, "notes": ["Charges from +1 to −1 were calculated, in a supercell of 48 atoms whose images lie 9.7 Å apart. There, at one mean-value k-point, away from Γ, VASP relaxed ten defect structures with PBEsol, and then, with r²SCAN, the best at each charge that the defect held. A relaxation stops, often at its first step in the second functional, once it is predicted to gain under 4 meV more in the first or 8 meV in the second, and that gain is counted. One that runs out of steps may have up to 50 meV left. The size correction (after Kumagai and Oba) uses a static permittivity of 8.1 to 9.3 by axis.", "Only the nearest neighbours are listed, so longer bonds may be left out.", "The remaining notes are on the crystal's structure and ground state.", "r²SCAN puts Cu's and Ag's filled d levels too high, so such a compound's gap is typically 0.6 to 1.1 eV too narrow, and can close."], "caution": "Some of these results are doubtful; see the notes after them.", "values": {"host_band_gap_eV": 2.2, "stable_charges": [1, -1], "further_charges_may_be_stable": true, "transition_levels": [{"charges": "+1/-1", "above_valence_band_eV": 1.77, "below_conduction_band_eV": 0.43}], "formation_energy_with_fermi_level_at_valence_band_top_eV": {"+1": -0.43, "-1": 3.11}, "formation_energy_with_fermi_level_in_mid_gap_eV": 0.67, "growth_for_these_energies": {"favours_the_defect": "most", "chemical_potentials_from_elements_at_0_K_eV": {"P": -0.16, "Si": -1.51}, "in_equilibrium_with": ["elemental Ag", "solid CdS from the Materials Project", "solid Ag₃PS₄ from the Materials Project", "solid Ag₂CdP₂S₆ from OQMD"]}}, "structure": {"cell": {"a": 7.649, "b": 7.043, "c": 6.607}, "sites": [["Ag", "4b", 0.2397, 0.1732, 0], ["Cd", "2a", 0, 0.3631, 0.4813], ["Si", "2a", 0, 0.6766, 0.9833], ["S", "2a", 0, 0.3945, 0.8677], ["S", "2a", 0, 0.6814, 0.3056], ["S", "4b", 0.2263, 0.828, 0.8799]], "relaxed_in": "r²SCAN", "starting_structure": "a calculated one from the Materials Cloud three-dimensional crystals database, as copied in the data set Massive Atomic Diversity"}, "ground_state": {"method": "r²SCAN", "program": "our DFT code", "energy_above_hull_meV_per_atom": 0, "magnetic_order": "none"}, "notes_on_the_results": {"notes": ["Aligned by the mean electrostatic potential, HSE06's valence-band top lies 0.50 eV below r²SCAN's, and its conduction-band bottom 0.20 eV above r²SCAN's, whose gap is 1.51 eV with the supercell's settings. Unless it is said below, a deep level stays put while those edges move, so its depth changes by that edge's shift.", "The level (+1/−1) is where those two charges cross, but the charge 0 may be stable between them, since the search for a trapped electron found only one that has at most a quarter of its orbital on any one atom, and whose depth this method can't give. Such a carrier can still be a small polaron that one atom shares with its neighbours. By r²SCAN or r²SCAN+rVV10, with the self-interaction taken out, most that we examined had over two thirds of their orbital on seven atoms. The charge of −1 may not be stable at all, since the state at a charge of 0 may lie lower.", "At a charge of +1, it has 4 S at 2.06 to 2.09 Å, where Si had 4 S at 2.14 Å. At a charge of −1, it has 3 S at 2.14 Å, where Si had 4 S at 2.14 Å, and lies 1.4 Å off the site.", "These further numbers aren't settled. A state at a charge of 0 isn't counted, since a carrier might trap itself more deeply. If it is counted, then by r²SCAN's own states, at +1, 0 and −1, the metastable (+1/0) lies 0.28 eV below the conduction-band bottom. At a charge of 0 the search for a trapped electron found one that is bound by 0.39 eV, but only 21% of it lies on its leading atom. The distortion that traps the electron costs 0.87 eV, so that its light would peak at 0.94 eV.", "With the Fermi level less than 0.43 eV above the valence-band top its energy is below zero, so it would form until it had pushed the Fermi level back."]}, "run_times": {"this_property": ["Our DFT code, r²SCAN single point (16 atoms, 36 k-points): 16 s on 4 vCPUs (AMD EPYC).", "Our DFT code, HSE06 single point (16 atoms, 36 k-points): 73 s on 16 vCPUs (AMD EPYC).", "Our DFT code, r²SCAN single point with band energies (16 atoms, 54 k-points, bands at 4 k-points): 20 s on 4 vCPUs (AMD EPYC).", "Our DFT code, r²SCAN DFPT Γ-point phonons, permittivity and Born charges with their ground state (16 atoms, 48 k-points, further k-points of its own for the field's response): 98 s on 16 vCPUs (AMD EPYC).", "pydefect, finite-size charge corrections, 17 runs: 2 to 3 s each on 4 vCPUs, summing to 36 s.", "Its runs, timed or not, include those on the perfect crystal, and any on an element, but not those behind its hull of competing phases."]}}